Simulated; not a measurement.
{"material": "amorphous Si₄₅Ba₃₀B₁₈La₇ oxide", "family": "silicate glasses and oxynitrides", "design": {"base": "Si", "second": "La", "second_percent": 7, "third": "Ba", "third_percent": 30, "fourth": "B", "fourth_percent": 18, "nitrogen": 0}, "nominal_atomic_percent": {"B": 6.99, "Ba": 11.65, "La": 2.72, "O": 61.17, "Si": 17.48}, "method": "One cell of this glass, which learned potentials quenched from the melt and DFT then relaxed. One cell's values scatter about the glass's. Springs kept the hot anions from pairing. So fast a quench leaves more disorder than a real glass has, and the composition may really crystallise or unmix. VASP then calculated the cells in r²SCAN+rVV10 at one k-point, without spin. A learned potential proposes how the ions follow a strain or a field, and directions in which it slides are pinned. That can leave one cell's modulus a fifth too high. The moduli are Voigt's averages, an upper bound. Neighbours are counted within 1.32 times the cation's usual distance to its three nearest anions, and their means are over the cations. The mean bond length averages each kind of bond's median. The formation energy is from the elements' crystals and molecules, with no correction. The electrons' responses are plain r²SCAN's. The spectrum is of independent electrons on a finer mesh, with the empty bands raised by HSE06's shift. Tauc's line is fitted where α is 30,000 to 200,000 per cm, and no gap is given where it ends well below the cells' lowest transitions. The index is at 633 nm, from ε∞ in a finite field, with that spectrum's dispersion.", "check_against_measurements": {"summary": "Against measurements on dense films and bulk glasses of oxides and oxynitrides, this method's mean error, and its root-mean-square error in a change, were: density 1% low and 5% (45 cases); Young's modulus 18% low and 21% (29 cases); index 1% high and 3% (34 cases); dielectric constant κ 3% low and 37% (76 cases); Tauc gap 13% low and 23% (31 cases, and 1 with no value). Over amorphous materials of all sorts, they were 1% high and 2% for 50 bond lengths, and 1% high and 13% for 53 coordination numbers. No formation energy or thermal conductivity was compared.", "properties": {"density": {"bar": "met", "least_change_taken_as_resolved": "12%"}, "Young's modulus": {"bar": "missed, with an error in a change of 21% (23% among films), against a bar of 11% and 64% for predicting no change", "least_change_taken_as_resolved": "26%"}, "refractive index": {"bar": "missed, with an error in a change of 4.1% among films, against a bar of 3.5% and 19% for predicting no change", "least_change_taken_as_resolved": "7%"}, "dielectric constant κ": {"bar": "missed, with an error in a change of 37% (45% among films), against a bar of 15% and 90% for predicting no change", "least_change_taken_as_resolved": "57%"}, "Tauc gap": {"bar": "missed, with an error in a change of 23%, against a bar of 9% and 39% for predicting no change", "least_change_taken_as_resolved": "26%"}, "mean bond length": {"bar": "missed, with an error in a change of 2.7% among films, against a bar of 2% and 22% for predicting no change", "least_change_taken_as_resolved": "4%"}, "mean coordination number": {"bar": "missed, with an error in a change of 13% (15% among films), against a bar of 10% and 69% for predicting no change", "least_change_taken_as_resolved": "17%"}}}, "atoms_in_the_cell": {"B": 7, "Ba": 11, "La": 3, "O": 60, "Si": 17}, "density_g_per_cm3": 3.857, "youngs_modulus_gpa": 52.275, "mean_coordination": 5.263, "mean_bond_length_angstrom": 2.238, "formation_energy_ev_per_atom": -3.113, "static_dielectric_constant": 8.556, "refractive_index": 1.652, "tauc_gap_ev": 6.263, "bulk_modulus_gpa": 44.345, "shear_modulus_gpa": 20.051, "electronic_dielectric_constant": 2.687, "hse06_gap_between_levels_at_gamma_ev": 5.588, "failures": [], "structure_from_the_learned_potential": {"cubic_cell_side_angstrom": 11.454, "positions_angstrom": {"B": [[9.676, 2.085, 4.655], [5.482, 5.122, 0.823], [4.534, 2.432, 7.783], [10.184, 8.425, 1.237], [10.41, 6.035, 7.493], [7.664, 0.489, 5.704], [2.156, 0.219, 2.389]], "Ba": [[0.697, 3.448, 2.776], [2.932, 7.743, 1.254], [10.212, 9.052, 8.922], [7.541, 9.612, 2.398], [4.721, 9.985, 8.579], [7.507, 3.749, 6.457], [4.294, 1.172, 0.333], [7.49, 2.564, 2.295], [8.46, 6.103, 11.387], [10.6, 7.076, 4.403], [2.356, 6.509, 7.81]], "La": [[10.381, 0.007, 0.435], [4.477, 1.56, 4.748], [11.23, 11.321, 5.704]], "O": [[1.494, 6.025, 2.905], [4.632, 5.519, 1.995], [9.942, 10.617, 2.688], [3.12, 10.769, 10.413], [6.808, 6.406, 6.76], [9.753, 9.171, 6.123], [6.198, 5.807, 4.255], [3.959, 1.142, 7.528], [2.948, 7.808, 4.156], [5.192, 8.007, 5.448], [10.833, 4.849, 0.678], [7.735, 7.955, 4.864], [4.488, 5.432, 9.154], [1.751, 11.345, 8.19], [2.473, 4.028, 9.955], [10.271, 0.134, 7.827], [2.026, 0.976, 5.77], [9.661, 8.958, 0.1], [11.402, 3.374, 9.878], [6.957, 1.906, 10.471], [6.646, 1.315, 5.212], [0.411, 10.593, 10.327], [9.04, 1.038, 5.393], [7.393, 8.869, 7.321], [5.553, 6.385, 11.401], [7.604, 10.539, 5.151], [5.294, 3.412, 3.565], [9.025, 3.172, 4.204], [9.0, 3.411, 10.934], [8.75, 2.273, 8.557], [0.442, 9.54, 4.241], [4.549, 2.733, 9.144], [3.608, 7.72, 10.062], [0.076, 8.861, 1.627], [6.732, 4.658, 1.169], [2.972, 10.557, 2.167], [0.805, 11.373, 2.266], [3.085, 8.81, 6.702], [4.91, 3.158, 6.761], [1.677, 2.527, 7.953], [8.034, 0.288, 0.772], [8.54, 11.375, 9.701], [11.011, 1.858, 4.497], [1.376, 6.134, 5.541], [6.015, 10.915, 10.654], [10.911, 2.216, 0.785], [2.632, 1.445, 2.594], [4.049, 10.191, 4.549], [5.973, 7.574, 9.017], [11.248, 6.599, 8.265], [1.75, 1.478, 10.342], [4.657, 4.056, 0.011], [8.557, 7.045, 8.858], [3.611, 5.257, 4.402], [9.481, 7.631, 2.063], [7.221, 4.322, 9.163], [5.026, 8.978, 2.325], [5.321, 0.198, 2.763], [9.73, 5.515, 6.572], [7.617, 0.34, 7.209]], "Si": [[2.313, 1.147, 7.31], [2.311, 6.27, 4.256], [10.596, 3.516, 11.326], [4.433, 10.315, 2.923], [1.746, 11.314, 9.859], [3.729, 8.729, 5.261], [6.433, 7.028, 5.28], [8.175, 9.23, 5.904], [4.904, 6.803, 9.989], [1.422, 2.857, 9.534], [7.912, 3.06, 9.759], [7.263, 7.369, 8.036], [8.832, 0.672, 8.223], [11.435, 10.019, 2.809], [7.325, 0.321, 10.774], [4.129, 4.076, 9.958], [4.945, 4.976, 3.493]]}}, "structure_relaxed_by_dft": {"cubic_cell_side_angstrom": 11.399, "positions_angstrom": {"B": [[9.624, 2.163, 4.592], [5.421, 5.074, 0.817], [4.498, 2.407, 7.705], [10.14, 8.323, 1.21], [9.824, 6.311, 7.708], [7.618, 0.516, 5.636], [2.179, 0.172, 2.405]], "Ba": [[0.776, 3.482, 2.746], [2.949, 7.71, 1.228], [10.251, 9.147, 8.875], [7.538, 9.508, 2.308], [4.733, 9.912, 8.541], [7.49, 3.771, 6.412], [4.352, 1.162, 0.352], [7.419, 2.507, 2.341], [8.387, 6.049, 11.359], [10.479, 6.895, 4.52], [2.093, 6.499, 7.851]], "La": [[10.397, 11.394, 0.554], [4.41, 1.538, 4.724], [11.121, 11.255, 5.512]], "O": [[1.482, 6.028, 2.861], [4.545, 5.463, 1.964], [9.948, 10.456, 2.821], [3.179, 10.718, 10.426], [6.66, 6.364, 6.697], [9.706, 9.166, 6.071], [6.114, 5.802, 4.185], [3.935, 1.106, 7.445], [2.963, 7.761, 4.129], [5.162, 8.046, 5.437], [10.766, 4.857, 0.634], [7.683, 7.914, 4.826], [4.474, 5.424, 9.07], [1.783, 11.228, 8.215], [2.447, 4.037, 9.847], [10.278, 0.23, 7.704], [1.969, 0.88, 5.737], [9.585, 8.893, 0.095], [11.33, 3.325, 9.821], [6.908, 1.87, 10.408], [6.591, 1.334, 5.163], [0.46, 10.547, 10.37], [8.981, 1.077, 5.276], [7.39, 8.805, 7.287], [5.492, 6.343, 11.366], [7.541, 10.5, 5.095], [5.237, 3.37, 3.521], [8.968, 3.27, 4.187], [8.943, 3.356, 10.917], [8.68, 2.323, 8.496], [0.537, 9.335, 4.249], [4.519, 2.702, 9.068], [3.687, 7.754, 9.919], [0.094, 8.779, 1.565], [6.673, 4.606, 1.179], [3.009, 10.478, 2.122], [0.831, 11.239, 2.351], [3.024, 8.776, 6.697], [4.864, 3.148, 6.688], [1.654, 2.454, 7.903], [8.062, 0.297, 0.777], [8.575, 11.361, 9.629], [10.952, 1.924, 4.403], [1.354, 6.09, 5.515], [6.074, 10.783, 10.622], [10.903, 2.213, 0.81], [2.639, 1.406, 2.623], [3.994, 10.173, 4.528], [6.177, 7.474, 9.105], [11.003, 6.756, 8.194], [1.786, 1.483, 10.325], [4.613, 4.019, 11.381], [8.668, 6.849, 8.537], [3.546, 5.189, 4.372], [9.454, 7.519, 2.041], [7.164, 4.363, 9.204], [5.051, 8.889, 2.364], [5.346, 0.182, 2.739], [9.494, 5.632, 6.618], [7.613, 0.358, 7.147]], "Si": [[2.279, 1.064, 7.275], [2.282, 6.25, 4.23], [10.544, 3.49, 11.274], [4.455, 10.247, 2.917], [1.799, 11.258, 9.878], [3.669, 8.71, 5.254], [6.348, 7.019, 5.209], [8.131, 9.199, 5.842], [4.931, 6.765, 9.918], [1.413, 2.829, 9.472], [7.849, 3.06, 9.735], [7.245, 7.285, 7.913], [8.832, 0.728, 8.148], [0.042, 9.825, 2.836], [7.354, 0.298, 10.716], [4.108, 4.059, 9.863], [4.875, 4.929, 3.46]]}}, "run_times": ["melt and quench on the learned potential PET-MAD-S 1.6, 6 runs (98 to 103 atoms): 8,142 to 10,499 s each on 4 vCPUs (AMD EPYC).", "r²SCAN+rVV10 relaxation in VASP, 6 runs (98 to 103 atoms): 346 to 5,572 s each on 16 vCPUs (AMD EPYC, Intel Xeon).", "r²SCAN response to a field in VASP, 4 runs (98 to 103 atoms): 1,150 to 2,269 s each on 16 vCPUs (AMD EPYC, Intel Xeon).", "r²SCAN+rVV10 force constants in VASP, 4 runs (98 to 103 atoms): 722 to 956 s each on 16 vCPUs (AMD EPYC, Intel Xeon).", "r²SCAN+rVV10 elastic constants in VASP, 6 runs (98 to 103 atoms): 865 to 1,674 s each on 16 vCPUs (AMD EPYC, Intel Xeon).", "HSE06 levels in VASP, 4 runs (98 to 103 atoms): 173 to 363 s each on 16 vCPUs (AMD EPYC, Intel Xeon).", "r²SCAN optical spectrum in VASP, 4 runs (98 to 103 atoms): 595 to 787 s each on 16 vCPUs (AMD EPYC, Intel Xeon)."]}